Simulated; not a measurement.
{"formula": "IrSbTe", "space_group": "P2_13", "property": "large polarons", "method": {"name": "r²SCAN, by Fröhlich's model and Feynman's solution of it, from the band masses, the Born charges and the vibrations at Γ", "program": "dft", "known_error": "In our tests on six simple semiconductors and halides, the electrons' coupling lay within 20% of the value that follows from measurements in five (listed by Devreese, arXiv:cond-mat/0004497) and was half of it in CuCl (whose measured phonon we took from memory), and holes, edges of d or f bands and compounds of Pb, Bi or Po weren't tested."}, "notes": ["Spin–orbit coupling is left out. Where the edge is made of the p, d or f levels of Ir or Sb or Te, it can change a mass severalfold, and the other values change with the mass.", "Masses are in electron masses, at the polar phonons' energy from each band edge, and α is the Fröhlich coupling. The model leaves out short-range forces, which can trap a carrier whatever its α.", "Here k is in the reciprocal vectors of the cell that is given."], "caution": "Some of these results are doubtful; see the notes after them.", "structure": {"cell": {"a": 6.448}, "sites": [["Ir", "4a", 0.0021, 0.0021, 0.0021], ["Sb", "4a", 0.6268, 0.6268, 0.6268], ["Te", "4a", 0.3749, 0.3749, 0.3749]], "relaxed_in": "r²SCAN", "starting_structure": "a calculated one from the Materials Project"}, "values": {"electron_frohlich_coupling": 0.319, "electron_polaron_binding_meV": 7.7, "electron_polaron_mass_m_e": 1.1, "hole_frohlich_coupling": 0.177, "hole_polaron_binding_meV": 4.3, "hole_polaron_mass_m_e": 0.3, "mean_longitudinal_polar_phonon_meV": 24}, "ground_state": {"method": "r²SCAN", "program": "dft", "energy_above_hull_meV_per_atom": 0, "magnetic_order": "none"}, "notes_on_the_results": {"notes": ["ε∞ is 17.83 and ε₀ is 23.3, and 1/ε∞ − 1/ε₀, as a mean over directions, is 0.0133. The longitudinal polar modes that screen most lie between 18 and 27 meV.", "Electrons, at Γ: the conductivity mass is 1.0, and α uses ⟨√m⟩² = 1.0. Summed over the polar modes, α is 0.32, and with a mean phonon of 24 meV the length √(ħ/2mω) is 12.6 Å. The polaron is bound by 7.7 meV, and its mass is 1.1.", "Holes, at a point near k = (0.37, 0, 0.34): the conductivity mass is 0.29, and α uses ⟨√m⟩² = 0.31. Summed over the polar modes, α is 0.18, and with a mean phonon of 24 meV the length √(ħ/2mω) is 22.6 Å. The polaron is bound by 4.3 meV, and its mass is 0.30. With the band's anisotropy, the coupling is taken to add to the polaron's mass as α = 0.20 would in a round band. By direction and band, the masses run from about 0.17 to 0.59 or more, so one mass stands for them only roughly.", "With so narrow a calculated gap, ε∞ and a light band's mass can be far off, and the polarons' values with them.", "The remaining notes are on the crystal's structure and ground state.", "Without spin–orbit coupling, a narrow gap in r²SCAN of a compound of Sb, Te, Hg or Tl can be too wide as well as too narrow."]}, "run_times": {"this_property": ["r²SCAN DFPT Γ-point phonons, permittivity and Born charges with their ground state (12 atoms, 5×5×5 k-mesh, 5×5×5 k-mesh for the density and further k-points of its own for the field's response): 53 s on 16 vCPUs (AMD EPYC).", "r²SCAN single point with band energies, 3 runs (12 atoms, 32 k-points): from 5 s (bands at 1 k-point) to 30 s (bands at 56 k-points) on 4 vCPUs (Intel Xeon), summing to 42 s.", "r²SCAN single point with band energies (12 atoms, 32 k-points, bands at 196 k-points): 22 s on 16 vCPUs (Intel Xeon).", "Together these used 23 vCPU-minutes."]}}